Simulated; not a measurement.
{"formula": "InNbB2O6", "space_group": "Pmn2_1", "property": "large polarons", "method": {"name": "r²SCAN, by Fröhlich's model and Feynman's solution of it, from the band masses, the Born charges and the vibrations at Γ", "program": "dft", "known_error": "In our tests on six simple semiconductors and halides, the electrons' coupling lay within 20% of the value that follows from measurements in five (listed by Devreese, arXiv:cond-mat/0004497) and was half of it in CuCl (whose measured phonon we took from memory), and holes, edges of d or f bands and compounds of Pb, Bi or Po weren't tested."}, "notes": ["Spin–orbit coupling is left out. Where an edge is made of the levels of In, other than s levels, it can change that carrier's mass severalfold, and the other values change with the mass.", "Masses are in electron masses, at the polar phonons' energy from each band edge, and α is the Fröhlich coupling. The model leaves out short-range forces, which can trap a carrier whatever its α.", "Here k is in the reciprocal vectors of the cell that is given.", "The remaining notes are on the crystal's structure and ground state.", "The gap in r²SCAN is typically 20 to 30% too narrow, by our tests."], "caution": "Some of these results are doubtful; see the notes after them.", "structure": {"cell": {"a": 7.544, "b": 3.966, "c": 9.432}, "sites": [["In", "2a", 0, 0.1335, 0], ["Nb", "2a", 0, 0.6795, 0.3902], ["B", "4b", 0.1652, 0.471, 0.6785], ["O", "2a", 0, 0.1303, 0.3936], ["O", "2a", 0, 0.4117, 0.7413], ["O", "4b", 0.1799, 0.6187, 0.5497], ["O", "4b", 0.1912, 0.6289, 0.2532]], "relaxed_in": "r²SCAN", "starting_structure": "a calculated one from the Open Quantum Materials Database"}, "values": {"electron_frohlich_coupling": null, "electron_polaron_binding_meV": null, "electron_polaron_mass_m_e": null, "hole_frohlich_coupling": null, "hole_polaron_binding_meV": null, "hole_polaron_mass_m_e": null, "mean_longitudinal_polar_phonon_meV": null}, "ground_state": {"method": "r²SCAN", "program": "dft", "energy_above_hull_meV_per_atom": 55, "magnetic_order": "none"}, "notes_on_the_results": {"notes": ["A vibration at Γ is too near zero to tell whether the crystal would distort. It lies at 27i cm⁻¹, and its kinetic energy is 73% O, 14% B and 12% Nb.", "ε∞ is 3.95. What follows is for the undistorted crystal, and leaves out any vibration that stays imaginary with the long wave's own field. By the others, 1/ε∞ − 1/ε₀, as a mean over directions, is 0.201. The longitudinal polar modes that screen most lie between 9 and 175 meV. One mean stands for them only roughly. Of all this, only ε∞ counts as a value.", "Electrons, at the zone-boundary point k = (0, 0.5, 0): the conductivity mass is 0.83, and α uses ⟨√m⟩² = 0.88. Summed over the polar modes, α is 3.82, and with a mean phonon of 44 meV the length √(ħ/2mω) is 9.9 Å. The polaron is bound by 179 meV, and its mass is 2.2. None of these numbers for the electrons counts as a value, since the crystal may distort.", "Holes, at the zone-boundary point k = (0, 0.5, 0): the conductivity mass is 1.7, and α uses ⟨√m⟩² = 1.9. Summed over the polar modes, α is 5.67, and with a mean phonon of 44 meV the length √(ħ/2mω) is 6.7 Å. The polaron is bound by 278 meV, and its mass is 14. By direction and band, the masses run from about 1.1 to 4.5 or more, so one mass stands for them only roughly. The polaron's binding and mass are unsure, since so strongly coupled a carrier may well trap itself and hop, which a large polaron's model doesn't describe. None of these numbers for the holes counts as a value, since the crystal may distort."]}, "run_times": {"this_property": ["r²SCAN DFPT Γ-point phonons, permittivity and Born charges with their ground state (20 atoms, 60 k-points, further k-points of its own for the field's response): 1.8 min on 16 vCPUs (Intel Xeon).", "r²SCAN single point with band energies (20 atoms, 36 k-points, bands at 56 k-points): 17 s on 16 vCPUs (Intel Xeon).", "r²SCAN single point with band energies (20 atoms, 36 k-points, bands at 4 k-points): 31 s on 4 vCPUs (Intel Xeon).", "Together these used 36 vCPU-minutes."]}}